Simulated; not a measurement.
{"formula": "ScRh3Ga2", "space_group": "P-3m1", "property": "surface energy and work function", "of": {"face": "(0 0 0 1)", "termination": "half a plane of Sc, with Rh at 0.98 Å beneath it as cut"}, "method": {"name": "r²SCAN on a slab", "program": "dft", "known_error": "In our r²SCAN tests, work functions were 0.2 eV too low on average and up to 0.7 (37 faces of 16 crystals), and five elements' mean surface energies within 21% of measurement; compounds' are untested."}, "notes": ["The surface stress is rough: in our test on one face of a metal, it went from 0.8 to 1.9 N/m with the mesh and the thickness.", "The cut leaves half of one plane on each side, and a face that ends in a whole plane can have very different values.", "The cut breaks 24.5 Sc–Rh (2.64 to 2.69 Å), 18.4 Sc–Ga (3.03 Å) and 12.3 Rh–Ga (2.69 Å) bonds per nm², for the two new faces together.", "The slab is bare and stoichiometric. A learned potential (PET-OMat) chose its cut and starting positions, from which r²SCAN relaxed it. A reconstruction may have been missed, and no other thickness was tried."], "caution": "The crystal's structure or ground state is in some doubt; see the notes after the results.", "values": {"surface_energy_J_per_m2": 1.84, "work_function_eV": 3.07, "tensile_surface_stress_averaged_over_directions_N_per_m": 1.6, "outer_atoms_move_out_from_slab_middle_A": {"Sc": -0.18}}, "structure": {"cell": {"a": 4.339, "c": 5.285}, "sites": [["Sc", "1a", 0, 0, 0], ["Rh", "1b", 0, 0, 0.5], ["Rh", "2d", "1/3", "2/3", 0.1849], ["Ga", "2d", "1/3", "2/3", 0.6763]], "relaxed_in": "r²SCAN", "starting_structure": "a guess, made by putting other elements into another crystal's structure, and relaxing or resizing it with learned potentials", "slab": {"atoms": 36, "thickness_A": 15.9, "surface_cell": {"a": 4.34, "b": 7.51, "gamma": 90.0}}}, "ground_state": {"method": "r²SCAN", "program": "dft", "energy_above_hull_meV_per_atom": 3, "magnetic_order": "none"}, "notes_on_the_results": {"notes": ["Another cut of this face gives 1.88 J/m², as the mean of its two sides.", "Another cut of this face gives 1.82 J/m².", "The remaining notes are on the crystal's structure and ground state.", "Learned potentials relaxed some other structures of this formula and put them higher, and DFT didn't calculate them, so one may still be lower."]}, "run_times": {"this_property": ["The learned potential PET-OMat, first guess at the structure, which DFT may not use (6 atoms): 10 s on 4 vCPUs (AMD EPYC).", "The learned potential PET-OMat, screening and relaxations of candidate slabs, 4 runs (at most 112 atoms): from 25 s (1 face) to 1.9 min (14 faces) on 16 vCPUs, summing to 3.4 min.", "r²SCAN relaxation in a fixed cell, 5 runs (cell with vacuum): from 13 s (18 atoms, 81 k-points, 7 steps) to 44 s (36 atoms, 45 k-points, 6 steps) on 16 vCPUs (AMD EPYC), summing to 2.6 min.", "r²SCAN single point, 6 runs: from 13 s (18 atoms, 169 k-points, cell with vacuum) to 73 s (36 atoms, 104 k-points, cell with vacuum) on 16 vCPUs, summing to 3.6 min.", "r²SCAN single point, 3 runs (6 atoms): from 14 s (13×13×13 k-mesh) to 2.3 min (2,640 k-points) on 4 vCPUs, summing to 4.2 min.", "Together these used 2.9 vCPU-hours.", "These runs were for 5 cuts of its faces together."]}}